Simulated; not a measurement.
{"formula": "PTeSe3", "space_group": "P2_1/c", "property": "band gap", "method": {"name": "HSE06, without phonons or spin–orbit coupling, but for the values that name the coupling", "program": "dft", "known_error": "In our tests on 150 semiconductors to which it gave 1 to 4 eV, HSE06 missed the measured gap by 0.3 eV on average, and was up to about 1 eV too narrow in ionic ones."}, "notes": ["The change that spin–orbit coupling makes to the gap is from HSE06 made self-consistent with it.", "Coordinates of k are in the reciprocal axes of the conventional cell."], "values": {"band_gap_eV": 1.44, "gap_type": "indirect", "valence_top_at": "zone-boundary point k = (0.5, 0, 0)", "conduction_bottom_at": "Γ", "least_direct_gap_eV": 1.6, "least_direct_gap_at": "zone-boundary point k = (0.5, 0, 0)", "band_gap_with_spin_orbit_eV": 1.47, "least_direct_gap_with_spin_orbit_eV": 1.61}, "structure": {"cell": {"a": 6.456, "b": 10.351, "c": 10.313, "beta": 121.79}, "sites": [["P", "4e", 0.0492, 0.081, 0.4502], ["Te", "4e", 0.2083, 0.1362, 0.1725], ["Se", "4e", 0.0915, 0.5013, 0.2862], ["Se", "4e", 0.1682, 0.7507, 0.0547], ["Se", "4e", 0.429, 0.1235, 0.5968]], "relaxed_in": "r²SCAN+rVV10", "starting_structure": "a calculated one from the Alexandria database"}, "ground_state": {"method": "r²SCAN+rVV10", "program": "dft", "energy_above_hull_meV_per_atom": 65, "band_gap_eV": 0.91, "band_gap_with_spin_orbit_eV": 0.93, "magnetic_order": "none"}, "run_times": {"this_property": ["HSE06 single point with band energies (20 atoms, 24 k-points, bands at 5 k-points): 40 s on 32 vCPUs (AMD EPYC).", "HSE06 single point with band energies (20 atoms, 8 k-points, bands at 1 k-point): 26 s on 16 vCPUs (AMD EPYC).", "HSE06+SOC single point with band energies (20 atoms, 8 k-points, bands at 1 k-point): 2.0 min on 32 vCPUs (AMD EPYC).", "Together these used 93 vCPU-minutes."]}}